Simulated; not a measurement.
{"formula": "SrY2Si3O10", "space_group": "P-1", "property": "point defect", "of": {"defect": "V on Y's site", "site": ["Y", "2i", 0.3406, 0.237, 0.6903]}, "method": {"name": "r²SCAN supercell at one k-point, searched from several starting structures in PBEsol, relaxed in VASP, given its energies by single points in our DFT code, corrected for its size, and set against HSE06's band edges", "program": "VASP 6.6.1 for the supercells' structures, with our DFT code for their energies, our DFT code for the band edges and the permittivity, and pydefect 0.10.1 for the correction", "known_error": "Twenty-nine levels of Ti to Cu, nearly all in tetrahedral semiconductors, were 0.2 eV from measured ones on average, but both in gaps of over 3.5 eV were 0.8 too high; formation energies were 0.5 eV off for Schottky and Frenkel pairs, nearly all in halides, and a like calculation of neutral oxygen vacancies was 0.8 eV off. All those tests but the oxygen vacancies' had VASP's energies for the supercells, and not our DFT code's. The cells weren't relaxed again in our DFT code, which would usually change the energies only slightly. A capture's relaxation and emission peak are more sensitive to that."}, "notes": ["Where V has a partly filled d or f shell, its levels are less sure, since r²SCAN misplaces such a shell.", "The remaining notes are on the crystal's structure and ground state.", "The gap in r²SCAN is typically 20 to 30% too narrow, by our tests."], "caution": "Some of these results are doubtful; see the notes after them.", "structure": {"cell": {"a": 6.763, "b": 6.901, "c": 9.281, "alpha": 72.31, "beta": 86.39, "gamma": 88.05}, "sites": [["Sr", "2i", 0.0977, 0.4057, 0.3179], ["Y", "2i", 0.3406, 0.237, 0.6903], ["Y", "2i", 0.3609, 0.7458, 0.9927], ["Si", "2i", 0.1651, 0.8583, 0.3319], ["Si", "2i", 0.1726, 0.2272, 0.0412], ["Si", "2i", 0.3791, 0.755, 0.6273], ["O", "2i", 0.0303, 0.2781, 0.618], ["O", "2i", 0.0329, 0.7088, 0.0371], ["O", "2i", 0.1153, 0.0855, 0.2195], ["O", "2i", 0.2397, 0.8859, 0.4883], ["O", "2i", 0.2698, 0.5445, 0.7169], ["O", "2i", 0.3184, 0.3994, 0.0656], ["O", "2i", 0.3226, 0.1029, 0.9546], ["O", "2i", 0.3308, 0.7427, 0.2506], ["O", "2i", 0.3862, 0.8945, 0.7404], ["O", "2i", 0.4116, 0.2929, 0.4482]], "relaxed_in": "r²SCAN", "starting_structure": "a measured one from the Crystallography Open Database"}, "values": {"host_band_gap_eV": 6.82, "stable_charges": [2, 1, 0, -1], "transition_levels": [{"charges": "+2/+1", "above_valence_band_eV": 1.46, "below_conduction_band_eV": 5.35}, {"charges": "+1/0", "above_valence_band_eV": 2.57, "below_conduction_band_eV": 4.25}, {"charges": "0/-1", "above_valence_band_eV": 4.53, "below_conduction_band_eV": 2.28}], "formation_energy_with_fermi_level_at_valence_band_top_eV": {"+2": -3.63, "+1": -2.17, "0": 0.4, "-1": 4.93, "-2": 11.81}, "formation_energy_with_fermi_level_in_mid_gap_eV": 0.4, "growth_for_these_energies": {"favours_the_defect": "most", "chemical_potentials_from_elements_at_0_K_eV": {"V": -0.65, "Y": -4.28}, "in_equilibrium_with": ["solid SrSiO₃ from the Materials Project", "solid SiO₂ from the Materials Project", "solid V₂O₃ from the Materials Project"]}, "unpaired_electrons": {"+2": 0, "+1": 1, "0": 2, "-1": 3}, "capture_of_a_carrier": {"charge_before": 1, "captures": "electron", "zero_phonon_line_eV": 4.25, "relaxation_energy_eV": 1.15, "mean_phonon_energy_meV": 90, "huang_rhys_factor": 12.9, "classical_barrier_to_nonradiative_capture_eV": 2.08, "emission_peak_if_radiative_eV": 3.1, "emission_width_at_300_K_eV": 0.78}}, "ground_state": {"method": "r²SCAN", "program": "our DFT code", "energy_above_hull_meV_per_atom": 0, "magnetic_order": "none"}, "notes_on_the_results": {"notes": ["Charges from +2 to −2 were calculated, in a supercell of 64 atoms whose images lie 9.5 Å apart. There, at one mean-value k-point, away from Γ, VASP relaxed 28 defect structures with PBEsol, and then, with r²SCAN, the best at each charge that the defect held. A relaxation stops, often at its first step in the second functional, once it is predicted to gain under 4 meV more in the first or 8 meV in the second, and that gain is counted. One that runs out of steps may have up to 50 meV left. The size correction (after Kumagai and Oba) uses a static permittivity of 8.7 to 11.2 by axis. Of two sites it is on the one that is lowest at a charge of +2, by 1.74 eV in PBEsol. Its other charges were started only there, and on another site its levels may differ.", "Aligned by the mean electrostatic potential, HSE06's valence-band top lies 0.81 eV below r²SCAN's, and its conduction-band bottom 0.26 eV above r²SCAN's, whose gap is 5.74 eV with the supercell's settings. Unless it is said below, a deep level stays put while those edges move, so its depth changes by that edge's shift.", "The formation energies and levels are from single points in our DFT code with r²SCAN, at the same k-point, on the structures that VASP relaxed: the perfect cell's and the defect's at charges of +2, +1, 0, −1 and −2. The elements' energies are our DFT code's too, as the chemical potentials are. The structures, the spins, the orbitals that decide which states count and the relaxation that follows a capture are VASP's. So are r²SCAN's own gap and band edges above, and the energy by which the perfect crystal traps a carrier, which therefore compares only roughly with the energies here.", "At a charge of +2, it has 6 O at 1.81 to 2.08 Å, where Y had 6 O at 2.19 to 2.34 Å. At a charge of +1, with one unpaired electron and 90% of the atoms' spin on one V, it has 6 O at 1.86 to 2.12 Å, where Y had 6 O at 2.19 to 2.34 Å. At a charge of 0, with two unpaired electrons and 97% of the atoms' spin on one V, it has 6 O at 1.95 to 2.18 Å, where Y had 6 O at 2.19 to 2.34 Å. At a charge of −1, with three unpaired electrons and 98% of the atoms' spin on one V, it has 6 O at 2.13 to 2.25 Å, where Y had 6 O at 2.19 to 2.34 Å.", "At a charge of +1 the defect can capture an electron from the conduction-band bottom, which frees 4.25 eV. The atoms then move, by 2.0 amu^½ Å in mass-weighted distance, and give 1.15 eV to phonons, so the emission peaks at 3.10 eV. Of that relaxation, 0.46 eV is the correction for the cell's size, mostly for the ions' polarisation beyond it. The motion and its forces are only those within the cell. By the forces that set off that motion, the phonons' mean energy is 90 meV, and so the Huang–Rhys factor is 13. That makes the band 0.76 eV wide at half its height in the cold, and 0.78 eV at 300 K. The two states' parabolas cross 2.1 eV up, which is the classical barrier to capture without light. Any error in HSE06's gap passes into these energies. Stiff modes rule the phonons' mean energy, so the Huang–Rhys factor is a lower bound. This isn't the light of a transition within V's own d or f shells, which wasn't calculated. The electron is taken from its band's edge, though by this method it first traps itself in this crystal, by 0.49 eV, which would lower the zero-phonon line by as much. In our tests in GaN, this method's emission peaks were 0.15 to 0.9 eV too low.", "O₂ is taken as no richer than at 1000 K and 1 bar, and all else is at 0 K. With the Fermi level less than 2.17 eV above the valence-band top, or less than 1.88 eV below the conduction-band bottom, its energy is below zero, so it would form until it had pushed the Fermi level back.", "Only the nearest neighbours are listed, so longer bonds may be left out. HSE06 often makes so wide a gap too narrow, by a few tenths of an eV or, in the widest, by over 2 eV, so levels may lie further from one edge or both than is given, and one just inside the true gap may be missed. The edges' error also passes into the formation energies of charged states, and of those with a shallow or localised carrier."]}, "run_times": {"this_property": ["Our DFT code, r²SCAN single point (32 atoms, 24 k-points): 6 s on 16 vCPUs (AMD EPYC).", "Our DFT code, HSE06 single point with band energies (32 atoms, 18 k-points, bands at 1 k-point): 2.8 min on 16 vCPUs (AMD EPYC).", "Our DFT code, r²SCAN single point with band energies (32 atoms, 54 k-points, bands at 4 k-points): 13 s on 16 vCPUs (Intel Xeon).", "Our DFT code, r²SCAN DFPT Γ-point phonons, permittivity and Born charges with their ground state (32 atoms, 24 k-points, further k-points of its own for the field's response): 86 s on 16 vCPUs (AMD EPYC).", "pydefect, finite-size charge corrections, 27 runs: 1 to 3 s each on 4 vCPUs, summing to 59 s.", "Our DFT code, r²SCAN single point, 6 runs (64 atoms, 1 k-point): from 23 s (charged cell) to 1.7 min (spin-polarised, charged cell) on 4 vCPUs (Intel Xeon), summing to 4.9 min.", "Its runs, timed or not, include those on the perfect crystal, and any on an element, but not those behind its hull of competing phases."]}}